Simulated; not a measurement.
{"formula": "CeHfGe2O8", "space_group": "I-4m2", "property": "spin–orbit splittings at the band edges", "method": {"name": "r²SCAN with spin–orbit coupling", "program": "dft", "known_error": "In our tests on 11 semiconductors with no atom heavier than tellurium, r²SCAN's split-off energies were typically 5% under the measured ones (in Carrier and Wei, arXiv:cond-mat/0403409), while its gaps are usually too narrow, and its spin splittings have had only one test against measurement (Sakano et al., arXiv:1205.3005)."}, "notes": ["The bands, and so the gap, were made self-consistent with spin–orbit coupling, with no atom moved.", "Coordinates of k are in the reciprocal axes of the conventional cell.", "The remaining notes are on the crystal's structure and ground state.", "The gap in r²SCAN is typically 20 to 30% too narrow, by our tests.", "With spin–orbit coupling a gap in r²SCAN is usually too narrow, so it needn't be nearer the real one than the gap without."], "values": {"r²SCAN_gap_without_the_coupling_eV": 2.29, "r²SCAN_gap_with_the_coupling_eV": 2.14, "valence_top_at": "zone-boundary point k = (1, 0, 0)", "conduction_bottom_at": "near k = (0.25, 0.25, 0.67)", "valence_spin_splitting_meV": 0, "valence_spin_splitting_coefficient_α_eV_Å": "under 0.05", "conduction_spin_splitting_meV": 11}, "structure": {"cell": {"a": 6.88, "c": 6.357}, "sites": [["Ce", "2a", 0, 0, 0], ["Hf", "2c", 0, 0.5, 0.25], ["Ge", "2b", 0, 0, 0.5], ["Ge", "2d", 0, 0.5, 0.75], ["O", "8i", 0.1943, 0, 0.6789], ["O", "8i", 0.3214, 0, 0.0552]], "relaxed_in": "r²SCAN", "starting_structure": "a calculated one from the Alexandria database"}, "ground_state": {"method": "r²SCAN", "program": "dft", "energy_above_hull_meV_per_atom": 59, "magnetic_order": "none"}, "notes_on_the_results": {"notes": ["Without the coupling, the conduction edge at the zone-boundary point k = (0.5, 0.5, 0.5) has three levels within 58 meV. With it, the second pair of levels there lies 18 meV higher than the first, and the third 210 meV higher. The closest fit to one threefold level has a split-off energy of 222 meV, with the reverse of the coupling's sign in p orbitals. That doesn't count as a value, since they may be unrelated f levels of Ce.", "Without the coupling, the valence edge isn't a threefold level that lies clear of the other bands, so it gets no split-off energy.", "Spins at the valence edge: the band's two branches lie within 1 meV of each other. Near the zone-boundary point k = (1, 0, 0) they have no splitting that is linear in k, or one with a coefficient under 0.05 eV Å. The fit gives about 0.020, which is too small to be resolved here.", "Spins at the conduction edge: the band's two branches lie 11 meV apart. The edge is a valley away from the k-points at which time reversal makes them meet, so it has no linear coefficient."]}, "run_times": {"this_property": ["r²SCAN+SOC single point with band energies (12 atoms, 4×4×4 k-mesh, with a search for the band edges over many further k-points): 29 s on 16 vCPUs (Intel Xeon)."]}}